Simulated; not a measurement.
{"formula": "RhCu5", "space_group": "Cmmm", "property": "optical response and colour of a metal", "method": {"name": "r²SCAN", "program": "dft", "known_error": "In our tests on 21 metals, its reflectance near 633 nm missed the measured one by 4 percentage points in the median, but by 19 to 28 in copper, TiN and AuAl₂, and in an earlier test by 38 in VN."}, "notes": ["The spectrum is that of independent particles, without local fields or spin–orbit coupling. The free electrons' damping isn't calculated, but taken as 0.1 eV. The transitions between bands are smeared by 0.1 eV, and their lifetimes, which would smooth peaks and dips, are left out.", "A reflectance is a flat surface's at normal incidence, and the colour is that of its mirror reflection in daylight. They and ε are means over polarisations. The film is free-standing and has that mean ε, and the sunlight is AM1.5G. The sphere is far smaller than the wavelength, and a value for a range is a mean over photon energy.", "r²SCAN puts the filled d bands of Cu too high, so any transitions from them begin too low, in a true metal by some tenths of an eV.", "The lowest plasmon is taken as the first energy at which ε₁ rises through zero with an ε₂ under 2, or under 5 if that zero is sharp."], "structure": {"cell": {"a": 3.695, "b": 10.633, "c": 3.635}, "sites": [["Rh", "2a", 0, 0, 0], ["Cu", "2c", 0.5, 0, 0.5], ["Cu", "4i", 0, 0.3305, 0], ["Cu", "4j", 0, 0.1695, 0.5]], "relaxed_in": "r²SCAN", "starting_structure": "a calculated one from the Alexandria database"}, "values": {"unscreened_plasma_energy_of_free_electrons_eV": 4.87, "least_unscreened_plasma_energy_over_polarisations_eV": 4.32, "polarisation_of_plasmon_and_onset": "along a", "lowest_plasmon_eV": null, "interband_onset_eV": null, "reflectance_percent": {"450 nm": 59, "550 nm": 63, "633 nm": 67, "650 nm": 67}, "permittivity_at_633_nm": {"ε1": -12, "ε2": 22}, "interband_ε2": {"0.5 eV": 78, "0.75 eV": 35, "1 eV": 30, "1.25 eV": 43, "1.5 eV": 38, "2 eV": 21, "3 eV": 11, "5 eV": 5.2}, "plasmonic_quality_−ε1/ε2_at_633_nm": 0.53, "colour_CIELAB": {"L*": 84, "a*": 1, "b*": 4, "C*": 4}, "sunlight_absorbed_by_an_opaque_piece_percent": 34, "daylight_through_a_10_nm_film_percent": 23, "width_of_hyperbolic_range_eV": 0.0, "absorption_of_a_small_sphere_in_water_um2_per_um3": {"400 to 700 nm": 17, "700 to 1350 nm": 3.8}, "mean_interband_ε2_from_800_to_2500_nm": 40}, "ground_state": {"method": "r²SCAN", "program": "dft", "energy_above_hull_meV_per_atom": 14, "magnetic_order": "none"}, "notes_on_the_results": {"notes": ["The free electrons' plasma energy is 4.87 eV (5.5 along a, 4.7 along b and 4.3 along c). The plasmon is given for light polarised along a, where the crystal conducts best. That polarisation's ε₁ first rises through zero at 8.24 eV, but with an ε₂ of 2.7 that is too damped to count as a plasmon. With such a loss a zero counts only if its width is under a fifth of its energy, and this one's width is 7.14 eV. That polarisation has no plasmon up to 24 eV.", "Up to 8 eV, the mean ε₂ of the transitions between bands has local peaks of 45 at 1.3 eV and 7.0 at 5.4 eV. For light polarised along a, the ε₂ of the transitions between bands is already over 1 at 0.3 eV, the lowest energy that is looked at, so no onset is given.", "At 633 nm, depending on the polarisation, it reflects 66% along a, 68% along b and 66% along c, a contrast of 3 points by the unrounded values.", "Between 0.5 and 5 eV, a small sphere of it in water absorbs with its most prominent peak at 4.56 eV, where its cross-section for each volume is 80 μm² per μm³ and ε is −1.7 + 5.1i. The sphere's plasmon needs ε₁ near −3.5 and a small ε₂.", "From 4.95 eV to 5.37 eV, ε₁ is negative for one polarisation and positive for another, and that is the widest of several such stretches. But to count as hyperbolic it has to be larger in size than ε₂ in both, and no such range is 0.05 eV wide. Within that stretch it comes nearest at 5.27 eV, where ε is −1.2 + 6.3i along a, −0.14 + 6.8i along b and 1.5 + 7.2i along c."]}, "run_times": {"this_property": ["r²SCAN single point with independent-particle optics (6 atoms, 768 k-points, 87 bands, k·p interpolation between the k-points): 79 s on 4 vCPUs (AMD EPYC)."]}}